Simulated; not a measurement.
{"formula": "C16H14O7", "space_group": "P-1", "property": "spin–orbit splittings at the band edges", "method": {"name": "r²SCAN with spin–orbit coupling", "program": "dft", "known_error": "In our tests on 11 semiconductors with no atom heavier than tellurium, r²SCAN's split-off energies were typically 5% under the measured ones (in Carrier and Wei, arXiv:cond-mat/0403409), while its gaps are usually too narrow, and its spin splittings have had only one test against measurement (Sakano et al., arXiv:1205.3005)."}, "notes": ["The bands, and so the gap, were made self-consistent with spin–orbit coupling, with no atom moved.", "The crystal has an inversion, which with time reversal keeps every level twofold, so no band's spins are split.", "Coordinates of k are in the reciprocal axes of the conventional cell."], "caution": "The crystal's structure or ground state is in some doubt; see the notes after the results.", "structure": {"cell": {"a": 6.548, "b": 9.265, "c": 12.144, "alpha": 78.4, "beta": 78.66, "gamma": 89.45}, "sites": [["C", "2i", 0.0177, 0.3244, 0.091], ["C", "2i", 0.0313, 0.9286, 0.8171], ["C", "2i", 0.0267, 0.0764, 0.8283], ["C", "2i", 0.0914, 0.8935, 0.7089], ["C", "2i", 0.083, 0.1874, 0.733], ["C", "2i", 0.1456, 0.006, 0.6135], ["C", "2i", 0.1444, 0.1543, 0.6234], ["C", "2i", 0.2172, 0.2696, 0.524], ["C", "2i", 0.23, 0.4176, 0.5218], ["C", "2i", 0.3106, 0.5154, 0.4178], ["C", "2i", 0.3195, 0.6755, 0.4224], ["C", "2i", 0.3683, 0.3081, 0.3215], ["C", "2i", 0.3789, 0.4634, 0.319], ["C", "2i", 0.4035, 0.9166, 0.3136], ["C", "2i", 0.443, 0.7027, 0.0321], ["C", "2i", 0.4845, 0.5533, 0.206], ["H", "2i", -0.0174, 0.1013, 0.913], ["H", "2i", 0.0698, 0.3833, 0.0031], ["H", "2i", 0.1245, 0.3495, 0.1437], ["H", "2i", 0.0826, 0.3001, 0.7448], ["H", "2i", 0.0985, 0.7807, 0.6976], ["H", "2i", 0.1402, 0.6461, 0.8741], ["H", "2i", 0.1815, 0.4611, 0.5986], ["H", "2i", 0.1925, 0.9769, 0.5306], ["H", "2i", 0.2473, 0.9573, 0.3149], ["H", "2i", 0.3144, 0.7585, 0.9991], ["H", "2i", 0.4638, 0.9431, 0.3845], ["H", "2i", 0.506, 0.9625, 0.2326], ["H", "2i", 0.4791, 0.3647, 0.0263], ["H", "2i", 0.4448, 0.2187, 0.9557], ["O", "2i", 0.0245, 0.1717, 0.0847], ["O", "2i", 0.2598, 0.7211, 0.5098], ["O", "2i", 0.282, 0.2189, 0.4263], ["O", "2i", 0.3277, 0.4344, 0.8234], ["O", "2i", 0.3502, 0.6106, 0.1412], ["O", "2i", 0.3989, 0.7589, 0.321], ["O", "2i", 0.4245, 0.2479, 0.2411]], "relaxed_in": "r²SCAN+rVV10", "starting_structure": "a measured one from the Crystallography Open Database"}, "values": {"r²SCAN_gap_without_the_coupling_eV": 1.95, "r²SCAN_gap_with_the_coupling_eV": 1.95, "valence_top_at": "near k = (0.21, 0.17, 0.25)", "conduction_bottom_at": "near k = (−0.48, 0.5, 0.08)", "valence_spin_splitting_meV": 0, "valence_spin_splitting_coefficient_α_eV_Å": 0, "conduction_spin_splitting_meV": 0, "conduction_spin_splitting_coefficient_α_eV_Å": 0}, "ground_state": {"method": "r²SCAN+rVV10", "program": "dft", "energy_above_hull_meV_per_atom": 260, "magnetic_order": "none"}, "notes_on_the_results": {"notes": ["Without the coupling, neither edge is a threefold level that lies clear of the other bands, so no split-off energy is given.", "The remaining notes are on the crystal's structure and ground state.", "Its volume ends 9% smaller than in the measured structure from which it began. The calculation leaves out thermal and zero-point expansion.", "In our tests on crystals of molecules, so narrow a gap in r²SCAN+rVV10 was typically 25 to 40% narrower than HSE06's, which may itself be too narrow."]}, "run_times": {"this_property": ["r²SCAN single point, 2 runs (74 atoms): 15 s (16 k-points) and 34 s (60 k-points) on 16 vCPUs (Intel Xeon).", "r²SCAN single point with band energies, 3 runs (74 atoms, 16 k-points): from 28 s (bands at 15 k-points) to 99 s (bands at 87 k-points) on 16 vCPUs (Intel Xeon), summing to 2.6 min.", "r²SCAN+SOC single point with band energies (74 atoms, 16 k-points, with a search for the band edges over many further k-points): 79 s on 16 vCPUs (Intel Xeon).", "Together these used 77 vCPU-minutes."]}}